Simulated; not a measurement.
{"formula": "PbF2", "space_group": "Fm-3m", "property": "the optical frequencies, with the atoms that move in each", "method": {"name": "lattice dynamics at Γ, starting from the crystal as relaxed in PBEsol", "program": "our DFT code", "run_in": "PBEsol", "as_run": ["Our DFT code calculated the vibrations at Γ by perturbation theory in PBEsol, for the relaxed crystal."], "in_general": "The harmonic frequencies at the zone centre of the primitive cell are calculated in the ground state's own method and magnetic order, for a metal or an insulator. They leave out the longitudinal shift, anharmonicity and the rest of the zone, so they can't show that a crystal is stable. Against 15 or more crystals' measurements, r²SCAN's and HSE06's highest frequency was typically 2 or 3% off, more if soft. Our DFT code gives the force constants, or VASP the forces on displaced atoms, from which our own scripts take them. The scripts impose the crystal's symmetry and the acoustic sum rule, and find the modes."}, "notes": ["Our DFT code calculated the vibrations at Γ by perturbation theory in PBEsol, for the relaxed crystal."], "values": {"lowest_optical_vibration_at_Γ_in_cm⁻¹": 109, "highest_vibration_at_Γ_without_the_longitudinal_shift_in_cm⁻¹": 248}, "structure": {"cell": {"a": 5.899}, "sites": [["Pb", "4a", 0, 0, 0], ["F", "8c", 0.25, 0.25, 0.25]], "relaxed_in": "PBEsol", "starting_structure": "a measured one from the Crystallography Open Database"}, "notes_on_the_results": {"notes": ["Optical vibrations at Γ in cm⁻¹, each with the element that has the largest share of its kinetic energy: 109 (×3, 85% F), 248 (×3, 100% F). In a polar crystal these are the transverse frequencies.", "Each element's frequency in cm⁻¹, if one of its atoms moved in every primitive cell, all in step, with the other atoms held, as a root mean square over sites and directions: Pb 43 and F 189. The root mean square of all the frequencies at Γ, with the three acoustic ones as zero, is 157 cm⁻¹."]}, "run_times": {"this_calculation": ["Our DFT code, PBEsol DFPT Γ-point phonons with their ground state (3 atoms, 6×6×6 k-mesh): 4 s on 4 vCPUs (Intel Xeon)."]}}